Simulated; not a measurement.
{"formula": "I2Cl", "space_group": "C2", "property": "spin–orbit splittings at the band edges", "method": {"name": "r²SCAN with spin–orbit coupling", "program": "dft", "known_error": "In our tests on 11 semiconductors with no atom heavier than tellurium, r²SCAN's split-off energies were typically 5% under the measured ones (in Carrier and Wei, arXiv:cond-mat/0403409), while its gaps are usually too narrow, and its spin splittings have had only one test against measurement (Sakano et al., arXiv:1205.3005)."}, "notes": ["The bands, and so the gap, were made self-consistent with spin–orbit coupling, with no atom moved.", "Coordinates of k are in the reciprocal axes of the conventional cell.", "The remaining notes are on the crystal's structure and ground state.", "The gap of a halide in r²SCAN+rVV10 is typically 25 to 35% too narrow, by our tests.", "With spin–orbit coupling a gap in r²SCAN+rVV10 is usually too narrow, so it needn't be nearer the real one than the gap without."], "caution": "The crystal's structure or ground state is in some doubt; see the notes after the results.", "values": {"r²SCAN_gap_without_the_coupling_eV": 1.58, "r²SCAN_gap_with_the_coupling_eV": 1.4, "valence_top_at": "near k = (0, 0.58, 0.5)", "conduction_bottom_at": "near k = (0.17, 0, 0)", "valence_spin_splitting_meV": 220, "conduction_spin_splitting_meV": 87, "conduction_spin_splitting_coefficient_α_eV_Å": 0.69}, "structure": {"cell": {"a": 6.967, "b": 5.37, "c": 12.257, "beta": 102.66}, "sites": [["I", "2a", 0, 0, 0], ["I", "2b", 0, 0.3143, 0.5], ["I", "4c", 0.0743, 0.6469, 0.1782], ["Cl", "4c", 0.1605, 0.2906, 0.3312]], "relaxed_in": "r²SCAN+rVV10", "starting_structure": "a calculated one from the Open Quantum Materials Database"}, "ground_state": {"method": "r²SCAN+rVV10", "program": "dft", "energy_above_hull_meV_per_atom": 22, "magnetic_order": "none"}, "notes_on_the_results": {"notes": ["Without the coupling, the valence edge at the zone-boundary point k = (1, 0, −0.5) has three levels within 399 meV. With it, the second pair of levels there lies 235 meV lower than the first, and the third 669 meV lower. The closest fit to one threefold level has a split-off energy of 481 meV. That doesn't count as a value, since levels so far apart may be unrelated, and fit by chance.", "Without the coupling, the conduction edge isn't a threefold level that lies clear of the other bands, so it gets no split-off energy.", "Spins at the valence edge: the next level's spin isn't opposed to the edge's. The edge and the nearest level with an opposed spin lie 216 meV apart, with their spins along [0 1 0]. The edge is a valley away from the k-points at which time reversal makes them meet, so it has no linear coefficient. Of such points the band comes nearest to the edge at the zone-boundary point k = (0.5, 0.5, −0.5), 99 meV lower, near which its branches part by 2αk, with α of 0.27 eV Å roughly along [3 0 1], 0.21 roughly along [3 −2 −3], and 0.07 at right angles to both.", "Spins at the conduction edge: the band's two branches lie 87 meV apart. The edge lies 0.154 Å⁻¹ from Γ, where time reversal makes them meet, and 21 meV lower than the band there. Near Γ they part by 2αk, with a linear coefficient α of 0.69 eV Å roughly along [0 0 1], 0.31 roughly along [3 0 1], and next to nothing at right angles to both. The edge's offset is partly in a direction with less splitting, and parts the levels only as 0.071 Å⁻¹ would at the largest α. The spins mix Rashba's pattern with Dresselhaus's. Their component along any one axis makes up at most 84% of their squared length, with each direction of k weighted by its splitting squared. Rashba's pattern makes up 81% of the spins' squared length, with the same weights.", "The remaining notes are on the crystal's structure and ground state.", "The crystal's relaxation moved far from the starting structure."]}, "run_times": {"this_property": ["r²SCAN single point, 2 runs (6 atoms): 9 s (50 k-points) and 23 s (192 k-points) on 4 vCPUs.", "r²SCAN single point with band energies, 3 runs (6 atoms, 50 k-points): from 14 s (bands at 10 k-points) to 22 s (bands at 85 k-points) on 4 vCPUs (AMD EPYC), summing to 54 s.", "r²SCAN+SOC single point with band energies (6 atoms, 50 k-points, with a search for the band edges over many further k-points): 29 s on 16 vCPUs (AMD EPYC).", "Together these used 13 vCPU-minutes."]}}